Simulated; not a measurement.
{"formula": "Cu3GeF8", "space_group": "C222", "property": "magnetic ground state among collinear orders", "method": {"name": "r²SCAN+U (U = 3 eV on Cu)", "program": "dft", "known_error": "It can choose the wrong order, or give one to a crystal that really has none, and on three antiferromagnets of divalent Cu in our tests, r²SCAN with a U made the strongest coupling 1.3 to 1.9 times the measured one. Its competing phases and elements may have used one too. Put on one zero, their energies agreed within 0.13 meV per atom in nine of ten, but about one magnetic run in fifty ended in another state."}, "notes": ["The moments are spins alone, and a site's is that within a sphere whose radius is about 0.4 of its atom's shortest bond.", "A label such as Cu1 counts that element's sites, in the structure's order."], "caution": "Some of these results are doubtful; see the notes after them.", "values": {"magnetic_order": "ferromagnetic", "kind_of_order_is_decided_in_this_method": true, "net_moment_μB_per_formula_unit": 1.0, "magnetisation_T": 0.071, "site_moments_μB": {"Cu1": 0.51, "Cu2": 0.16, "F1": 0.06}, "spin_polarisation_at_fermi_level_percent": -100, "whole_band_gap_of_the_insulating_spin_eV": 1.96, "list_of_orders": [{"order": "parallel spins", "energy_meV_per_magnetic_atom": 0}, {"order": "spins opposed in none of the Cu1–Cu1 pairs at 5.32 Å, all at 5.64 Å and none at 6.22 Å", "energy_meV_per_magnetic_atom": 8.3}, {"order": "parallel spins with other moments on Cu", "energy_meV_per_magnetic_atom": 16.7}, {"order": "spins opposed in none of the Cu1–Cu1 pairs at 5.32 Å, none at 5.64 Å and all at 6.22 Å", "energy_meV_per_magnetic_atom": 28}, {"order": "spins opposed in all of the Cu1–Cu1 pairs at 5.32 Å, half at 5.64 Å and none at 6.22 Å", "energy_meV_per_magnetic_atom": 35}]}, "structure": {"cell": {"a": 5.324, "b": 9.936, "c": 6.221}, "sites": [["Cu", "2a", 0, 0, 0], ["Cu", "4k", 0.25, 0.25, 0.7666], ["Ge", "2d", 0, 0, 0.5], ["F", "4g", 0, 0.1913, 0], ["F", "4h", 0, 0.1841, 0.5], ["F", "8l", 0.2354, 0.0064, 0.7071]], "relaxed_in": "r²SCAN+U (U = 3 eV on Cu)", "starting_structure": "a calculated one from the Alexandria database"}, "ground_state": {"method": "r²SCAN+U", "program": "dft", "energy_above_hull_meV_per_atom": 116}, "notes_on_the_results": {"notes": ["By their coarse meshes of k-points, the list's energies can be several meV off.", "The polarisation is averaged over about 0.1 eV, and is negative since it favours the minority spin.", "The lowest calculated mixture of competing phases rests on the fitted energy of Cu, with which that metal's compounds are usually off by 0.1 eV for each of its atoms, and seldom by over 0.3. Alloys and other metal-rich compounds of Cu are left out in r²SCAN+U, and one of them might lower the mixture.", "The pairs that F bridges at over 140° are Cu–F–Cu at 3.94 Å (147°) and 4.25 Å (146°).", "This is the lowest state found from 12 collinear starts. The list's distances and energies, per magnetic atom, are from rougher runs with fewer k-points, on the structure relaxed from parallel spins. With the full k-points, and relaxed only where that promised a gain, the best other state lies 8.5 meV per magnetic atom higher. The list leaves out further states, from +37 up. The atoms that count as magnetic here are 1/3 of the Cu.", "The electrons with a U may settle in several states, and this is the lowest that a search found in this cell.", "The ground state's Fermi level lies about 0.2 eV below a gap of about 1.1 eV, with 1 hole between them for every 12 atoms. It is a half-metal, with its gap in the majority spin.", "The crystal comes out as a metal with its U, which suits insulators: a U favours moments, and an order of charges or orbitals that would open a gap can be missed."]}}